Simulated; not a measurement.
{"formula": "Co2P", "space_group": "Pnma", "property": "electric field gradients and quadrupole couplings", "method": {"name": "r²SCAN", "program": "dft", "known_error": "In our tests on 74 crystals, none a known magnet or with a U, 83 quadrupole couplings lay typically 10% from the measured ones, but small ones can be far off, and in four salts with nearly degenerate d orbitals Fe's Mössbauer splittings were mostly 1.6 to 3 times too large."}, "notes": ["The gradients are for atoms at rest. Vzz is the tensor's principal value of largest size. A coupling is the size of eQVzz/h, for the isotope's tabulated quadrupole moment Q (Stone, IAEA, INDC(NDS)-0833, 2021). A site's number counts its element's sites in the structure's order.", "The remaining notes are on the crystal's structure and ground state.", "A real form can lie above another if it is made at high pressure or temperature. DFT can also misrank two forms, as r²SCAN puts rutile above anatase, and hcp Co above bcc.", "r²SCAN puts the magnetic metals Cr, Fe and Co too low in energy beside many of their compounds, so one that has been made can seem unstable, most of all where that element is among its competing phases.", "r²SCAN can give a metal moments that are too large, or that the real one lacks, and can choose the wrong order."], "caution": "Some of these results are doubtful; see the notes after them.", "values": {"sites": {"Co1": {"Vzz_1e21_V_per_m2": 3.98, "asymmetry": 0.81, "isotope": "59Co", "quadrupole_coupling_size_MHz": 40.4, "highest_NQR_line_MHz": 8.04}, "Co2": {"Vzz_1e21_V_per_m2": 0.92, "asymmetry": 0.46, "isotope": "59Co", "quadrupole_coupling_size_MHz": 9.35, "highest_NQR_line_MHz": 1.96}, "P": {"Vzz_1e21_V_per_m2": -2.96, "asymmetry": 0.52}}}, "structure": {"cell": {"a": 5.738, "b": 3.455, "c": 6.435}, "sites": [["Co", "4c", 0.0373, 0.25, 0.1673], ["Co", "4c", 0.1397, 0.25, 0.5656], ["P", "4c", 0.2596, 0.25, 0.878]], "relaxed_in": "r²SCAN", "starting_structure": "a measured one from the Crystallography Open Database"}, "ground_state": {"method": "r²SCAN", "program": "dft", "energy_above_hull_meV_per_atom": 50, "magnetic_order": "antiferromagnetic"}, "notes_on_the_results": {"notes": ["By Löwdin's projections, Co1's d orbitals hold 7.91 electrons, and dxy + dx²−y² − (dxz + dyz)/2 − dz² is +0.13, with z along the axis of Vzz; Co2's d orbitals hold 8.06 electrons, and dxy + dx²−y² − (dxz + dyz)/2 − dz² is +0.07, with z along the axis of Vzz. These counts move charge from anions to cations, so they compare only between sites with like neighbours, and to about 0.03 electron. A positive imbalance makes Vzz more positive, but uneven p orbitals, which aren't counted, often outweigh it.", "At P, a coarser mesh of k-points may change the gradient by up to a quarter, or by 0.04 × 10²¹ V/m² where it is small.", "The gradients are those of the magnetic state, whose order, uneven filling of the orbitals or slight distortion can give a site a gradient or an asymmetry that the structure's symmetry forbids. Where it makes a site's atoms differ, the largest is given. Vzz runs from −2.46 to +3.98 at Co1, from +0.24 to +0.92 at Co2 and from −2.96 to −2.69 at P. An NQR line leaves out the hyperfine field of that order, which would split it.", "Where the asymmetry is near 1, Vzz's sign and axis say little.", "The remaining notes are on the crystal's structure and ground state.", "The crystal lies 50 meV per atom above another structure of this formula, one built by analogy with a form of Rh₂P, in space group Fm-3m.", "In its magnetic order, a distortion shifts atoms by up to 0.01 Å, which is averaged out in the structure that is given."]}, "run_times": {"this_property": ["r²SCAN single point with electric field gradients, 2 runs (24 atoms, spin-polarised): 80 s (350 k-points) and 2.7 min (720 k-points) on 16 vCPUs (AMD EPYC).", "r²SCAN single point (24 atoms, 350 k-points, spin-polarised): 1.7 min on 16 vCPUs (AMD EPYC).", "Together these used 91 vCPU-minutes."]}}